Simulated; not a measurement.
{"formula": "Cs3AcO3", "space_group": "Imma", "property": "relaxed structure and formation energy", "method": {"name": "r²SCAN+rVV10", "program": "dft", "known_error": "On compounds with a large volume per atom in our tests, it missed measured formation enthalpies by 0.06 eV per atom and volumes by 1.7% on average."}, "notes": ["A learned potential took the relaxation's first steps, and DFT finished it. No distortion of lower symmetry was looked for, except any that an order of spins or orbitals brings, so the crystal may be unstable against one.", "The values with spin–orbit coupling rest on a further run, with no atom moved. All the others leave it out.", "The hull is built from a list of measured and predicted phases of these elements, in the same method. Most of those were relaxed by a learned potential and then loosely by DFT, which in a few left the potential's cell as it was.", "A label such as Cs1 counts that element's sites, in the structure's order.", "The formation energy is relative to bcc Cs, fcc Ac and O₂ molecules.", "Actinium has no stable isotope, so this crystal is radioactive.", "The gap in r²SCAN+rVV10 is typically 20 to 30% too narrow, by our tests.", "With spin–orbit coupling a gap in r²SCAN+rVV10 is usually too narrow, so it needn't be nearer the real one than the gap without."], "structure": {"cell": {"a": 7.656, "b": 8.142, "c": 12.172}, "sites": [["Cs", "4e", 0, 0.25, 0.225], ["Cs", "8f", 0.2573, 0, 0], ["Ac", "4e", 0, 0.25, 0.7781], ["O", "4e", 0, 0.25, 0.9725], ["O", "8g", 0.25, 0.554, 0.25]], "relaxed_in": "r²SCAN+rVV10", "before_relaxation": {"source": "a calculated one from the Alexandria database", "space_group": "Imma", "cell": {"a": 7.709, "b": 8.284, "c": 12.609}, "sites": [["Cs", "4e", 0, 0.25, 0.2237], ["Cs", "8f", 0.2547, 0, 0], ["Ac", "4e", 0, 0.25, 0.7804], ["O", "4e", 0, 0.25, 0.9705], ["O", "8g", 0.25, 0.5569, 0.25]]}}, "values": {"formation_energy_eV_per_atom": -2.068, "energy_above_hull_meV_per_atom": 46, "cohesive_energy_eV_per_atom": 4.17, "band_gap_eV": 1.55, "gap_is_direct": true, "least_direct_gap_eV": 1.55, "density_g_per_cm3": 5.9, "volume_Å3_per_atom": 27.1, "magnetic_order": "none", "formation_energy_with_spin_orbit_eV_per_atom": -2.071, "band_gap_with_spin_orbit_eV": 1.36, "least_direct_gap_with_spin_orbit_eV": 1.36, "dimensions_of_bonding": 3, "is_polar": false, "nearest_neighbours_Å": {"Ac–O": 2.37, "Cs–O": 2.85}, "neighbours": {"Cs1": "5 O (1 at 3.07 and 4 at 3.14 Å) [distorted CsO₅ square pyramid]", "Cs2": "4 O (2 at 2.85 and 2 at 3.07 Å) [CsO₄, with angles of 77, 93, 102 and 178°]", "Ac": "5 O (1 at 2.37 and 4 at 2.52 Å) [AcO₅ square pyramid]", "O1": "1 Ac at 2.37 Å and 5 Cs (4 at 2.85 and 1 at 3.07 Å)", "O2": "2 Ac at 2.52 Å (101° apart) and 4 Cs (2 at 3.07 and 2 at 3.14 Å)"}, "shortest_distances_of_other_pairs_Å": {"Cs–Cs": 3.72, "Ac–Ac": 3.89, "Cs–Ac": 3.91}, "lowest_mixture_of_other_formulas": [{"formula": "CsAcO2", "space_group": "P6_3/mmc", "share_of_atoms": 0.571, "formation_energy_eV_per_atom": -2.803, "structure_is_by_analogy": true}, {"formula": "Cs2O", "space_group": "R-3m", "share_of_atoms": 0.429, "formation_energy_eV_per_atom": -1.195, "structure_is_from": "the Materials Project"}], "energy_above_that_mixture_meV_per_atom": 46}, "notes_on_the_results": {"notes": ["Through its 5 O, Ac shares edges with 2 Ac. That count leaves out Cs.", "Another structure of this formula, one built by analogy in space group P2_1/c, lies 55 meV per atom above the crystal.", "No moments survive from a start with parallel spins.", "The band gap is direct, at Γ."]}, "run_times": {"relaxation_and_ground_state": ["The learned potential PET-MAD, first guess at the structure, which DFT may not use (14 atoms): 10 s on 4 vCPUs (Intel Xeon).", "r²SCAN+rVV10 single point, 2 runs (14 atoms): 48 s (16 k-points) and 81 s (3×3×3 k-mesh, spin-polarised) on 4 vCPUs (Intel Xeon).", "r²SCAN+rVV10 single point (14 atoms, 5×5×5 k-mesh): 23 s on 16 vCPUs (Intel Xeon).", "r²SCAN+rVV10 relaxation (14 atoms, 3×3×3 k-mesh, 8 steps): 2.1 min on 16 vCPUs (Intel Xeon).", "r²SCAN+rVV10 single point with band energies (14 atoms, 3×3×3 k-mesh, bands at 45 k-points): 21 s on 16 vCPUs (Intel Xeon).", "r²SCAN+rVV10 single point with band energies, 4 runs (14 atoms, 3×3×3 k-mesh): from 33 s (bands at 11 k-points) to 55 s (bands at 7 k-points) on 4 vCPUs (Intel Xeon), summing to 3.2 min.", "r²SCAN+rVV10+SOC single point with band energies, 2 runs (14 atoms, 16 k-points): 64 s (bands at 9 k-points) and 4.3 min (with a search for the band edges over many further k-points) on 16 vCPUs (Intel Xeon).", "Together these used 2.6 vCPU-hours."]}}